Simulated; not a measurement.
{"formula": "La2Pd4Zn3Sn", "space_group": "P-4m2", "property": "optical response and colour of a metal", "method": {"name": "r²SCAN", "program": "dft", "known_error": "In our tests on 21 metals, its reflectance near 633 nm missed the measured one by 4 percentage points in the median, but by 19 to 28 in copper, TiN and AuAl₂, and in an earlier test by 38 in VN."}, "notes": ["The spectrum is that of independent particles, without local fields or spin–orbit coupling. The free electrons' damping isn't calculated, but taken as 0.1 eV. The transitions between bands are smeared by 0.1 eV, and their lifetimes, which would smooth peaks and dips, are left out.", "A reflectance is a flat surface's at normal incidence, and the colour is that of its mirror reflection in daylight. They and ε are means over polarisations. The film is free-standing and has that mean ε, and the sunlight is AM1.5G. The sphere is far smaller than the wavelength, and a value for a range is a mean over photon energy.", "r²SCAN misplaces the f levels of La, so the transitions from or to them are unreliable.", "The lowest plasmon is taken as the first energy at which ε₁ rises through zero with an ε₂ under 2, or under 5 if that zero is sharp. The strongest peak of energy loss can lie far higher. Over 8 eV ε₁ often grazes zero, so the plasmon can be many eV wide, and another zero could have counted. Its energy hasn't been tested against measurement."], "values": {"unscreened_plasma_energy_of_free_electrons_eV": 3.98, "least_unscreened_plasma_energy_over_polarisations_eV": 2.61, "polarisation_of_plasmon_and_onset": "across c", "lowest_plasmon_eV": 11.2, "interband_onset_eV": null, "reflectance_percent": {"450 nm": 44, "550 nm": 58, "633 nm": 64, "650 nm": 64}, "permittivity_at_633_nm": {"ε1": -9.2, "ε2": 15}, "interband_ε2": {"0.5 eV": 71, "0.75 eV": 48, "1 eV": 46, "1.25 eV": 28, "1.5 eV": 21, "2 eV": 14, "3 eV": 8.7, "5 eV": 5.1}, "plasmonic_quality_−ε1/ε2_at_633_nm": 0.61, "colour_CIELAB": {"L*": 81, "a*": 1, "b*": 13, "C*": 14}, "sunlight_absorbed_by_an_opaque_piece_percent": 36, "daylight_through_a_10_nm_film_percent": 35, "width_of_hyperbolic_range_eV": 0.0, "absorption_of_a_small_sphere_in_water_um2_per_um3": {"400 to 700 nm": 25, "700 to 1350 nm": 5.1}, "mean_interband_ε2_from_800_to_2500_nm": 40}, "structure": {"cell": {"a": 4.469, "c": 10.135}, "sites": [["La", "2g", 0, 0.5, 0.2365], ["Pd", "1a", 0, 0, 0], ["Pd", "1b", 0.5, 0.5, 0], ["Pd", "2g", 0, 0.5, 0.6371], ["Zn", "1c", 0.5, 0.5, 0.5], ["Zn", "2g", 0, 0.5, 0.8819], ["Sn", "1d", 0, 0, 0.5]], "relaxed_in": "r²SCAN", "starting_structure": "a calculated one from the Alexandria database"}, "ground_state": {"method": "r²SCAN", "program": "dft", "energy_above_hull_meV_per_atom": 55, "magnetic_order": "none"}, "notes_on_the_results": {"notes": ["The free electrons' plasma energy is 3.98 eV (4.5 across c and 2.6 along c). The plasmon is given for light polarised across c, where the crystal conducts best. That polarisation's ε₁ first rises through zero at 7.08 eV, but with an ε₂ of 3.7 that is too damped to count as a plasmon. With such a loss a zero counts only if its width is under a fifth of its energy, and this one's width is 4.17 eV. The lowest zero that is sharp, or has little loss, is the plasmon at 11.20 eV.", "For light polarised across c, the ε₂ of the transitions between bands is already over 1 at 0.3 eV, the lowest energy that is looked at, so no onset is given. A clear window, in which it stays under 1 just above the plasmon, is looked for only where the plasmon lies under 5 eV.", "At 633 nm, depending on the polarisation, it reflects 65% across c and 61% along c, a contrast of 4 points.", "The absorption of a small sphere of it in water has no strong, clear peak between 0.5 and 5 eV, but rises to 92 μm² per μm³ by 5 eV. The sphere's plasmon needs ε₁ near −3.5 and a small ε₂.", "From 2.86 eV to 3.65 eV, ε₁ is negative for one polarisation and positive for another, and that is the widest of several such stretches. But to count as hyperbolic it has to be larger in size than ε₂ in both, and no such range is 0.05 eV wide. Within that stretch it comes nearest at 3.23 eV, where ε is −1.7 + 8.4i across c and 1.9 + 9.1i along c."]}, "run_times": {"this_property": ["r²SCAN single point with independent-particle optics (10 atoms, 294 k-points, 147-point k-mesh for the optics, 179 bands, k·p interpolation between the k-points): 6.2 min on 4 vCPUs (Intel Xeon)."]}}